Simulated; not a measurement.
{"series": "Loss of OPh from MMe2(OPh) as a radical, in the gas", "what_changes": "the central atom, M", "about": "These values are gathered from the members' own records, and the series may have further members that aren't given here. A pair of members is compared in the methods that have both. The methods disagree on it if two put it in opposite orders, each by more than any stated margin, and it's otherwise too close to tell if one is within that margin. Signs are counted likewise. A percentage is null where the mean size is within the margin. Agreement between methods doesn't show that they're right.", "quantities": [{"quantity": "the reaction's enthalpy at 298 K, in kJ/mol", "methods_and_checks": ["Single points, in Gaussian bases, on PBE0-D3(BJ) structures, with shared vibrational and spin–orbit terms. CCSD(T) is in a triple-zeta basis, with MP2's correction to quadruple zeta. A member may never have been made. The check that follows covers only the members that are marked as within it. On 36 measured main-group bond enthalpies (nearly all to H, halogens or alkyls, and none of them to Ga or In), ωB97M-V is off by a mean of 10 kJ/mol (3.1%), and passes the marks that were set beforehand."], "members": [{"member": "BMe2(OPh)", "ωB97M-V": 499.2, "PBE0-D3(BJ)": 475.5, "r²SCAN-D4": 460.1, "ωB97M(2)": 500.9, "CCSD(T)": 496.1}, {"member": "AlMe2(OPh)", "ωB97M-V": 433.6, "PBE0-D3(BJ)": 404.7, "r²SCAN-D4": 401.9, "ωB97M(2)": 431.3, "CCSD(T)": 429.5}, {"member": "GaMe2(OPh)", "ωB97M-V": 339.2, "PBE0-D3(BJ)": 327.6, "r²SCAN-D4": 322.6, "ωB97M(2)": 349.1, "CCSD(T)": 349.3}, {"member": "InMe2(OPh)", "ωB97M-V": 284.0, "PBE0-D3(BJ)": 270.9, "r²SCAN-D4": 265.7, "ωB97M(2)": 290.8, "CCSD(T)": 288.2}], "agreement": {"margin": 4.0, "all methods": {"on_each_member's_sign": {"agree": 4, "disagree": 0}, "on_each_pair's_order": {"agree": 6, "disagree": 0}}, "PBE0-D3(BJ) against ωB97M-V": {"on_each_member's_sign": {"agree": 4, "disagree": 0}, "on_each_pair's_order": {"agree": 6, "disagree": 0}, "mean_difference": -19.3, "mean_absolute_difference_as_percent_of_the_mean_size": 5.0, "mean_absolute_difference_in_changes_between_members_as_percent_of_their_mean_size": 8.4}, "r²SCAN-D4 against ωB97M-V": {"on_each_member's_sign": {"agree": 4, "disagree": 0}, "on_each_pair's_order": {"agree": 6, "disagree": 0}, "mean_difference": -26.4, "mean_absolute_difference_as_percent_of_the_mean_size": 6.8, "mean_absolute_difference_in_changes_between_members_as_percent_of_their_mean_size": 10.9}, "ωB97M(2) against ωB97M-V": {"on_each_member's_sign": {"agree": 4, "disagree": 0}, "on_each_pair's_order": {"agree": 6, "disagree": 0}, "mean_difference": 4.03, "mean_absolute_difference_as_percent_of_the_mean_size": 1.3, "mean_absolute_difference_in_changes_between_members_as_percent_of_their_mean_size": 5.6}, "CCSD(T) against ωB97M-V": {"on_each_member's_sign": {"agree": 4, "disagree": 0}, "on_each_pair's_order": {"agree": 6, "disagree": 0}, "mean_difference": 1.78, "mean_absolute_difference_as_percent_of_the_mean_size": 1.4, "mean_absolute_difference_in_changes_between_members_as_percent_of_their_mean_size": 6.7}}}, {"quantity": "the length of the bond that breaks, in Å", "methods_and_checks": ["Relaxed in PBE0-D3(BJ), in the DFT code. On 33 measured gas-phase bond lengths, PBE0-D3(BJ) is off by a mean of 0.009 Å (0.5%), and passes the marks that were set beforehand."], "members": [{"member": "BMe2(OPh)", "PBE0-D3(BJ)": 1.371}, {"member": "AlMe2(OPh)", "PBE0-D3(BJ)": 1.712}, {"member": "GaMe2(OPh)", "PBE0-D3(BJ)": 1.815}, {"member": "InMe2(OPh)", "PBE0-D3(BJ)": 2.039}]}]}